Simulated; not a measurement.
{"formula": "CuS2", "space_group": "Pnnm", "property": "orbital make-up of the electronic states", "method": {"name": "r²SCAN, with Löwdin's projections of the states", "program": "our DFT code", "known_error": "In our tests on 61 crystals, our DFT code and VASP agreed within 0.05 eV on a centre and 1 point on a share nine times in ten, but another choice of orbitals often changes a share by 10 to 60% of itself, and typically moves a centre by 0.1 eV, or by 0.3 for an early metal's d and 0.7 for a metal's p."}, "notes": ["Our DFT code projects the states on free atoms' orbitals, made orthogonal by Löwdin's method, and our own script averages over energy, so counts and shares are approximate.", "A shell's centre is the mean energy of the middle 80% of its filled states, over all its element's atoms, and its marks are the means around their 10% and 90% points. Its count includes its share of the bonds, so a formally empty shell has one too.", "Energies are from the Fermi level, and states are counted down to −12 eV, or −17 for S 3p. A shell may have gaps between its marks, so its centre is a mean and needn't be a level. Weight in a distant band can pull a mark far out, and the centre too.", "Densities of states are of both spins, and are converged to about 5%, except beside narrow peaks and in dips. Those at the Fermi level are averaged over about 0.1 eV, so beside a steep edge they take in its tail.", "The rest of the states lies in shells that aren't named, such as most elements' outer s, or in no orbital, as between the atoms. Most metals' empty p shells aren't projected on, so their neighbours' counts and shares take in part of that weight."], "structure": {"cell": {"a": 4.719, "b": 5.79, "c": 3.594}, "sites": [["Cu", "2a", 0, 0, 0], ["S", "4g", 0.1716, 0.3949, 0]], "relaxed_in": "r²SCAN", "starting_structure": "a calculated one from the Materials Project"}, "values": {"filled_shells": {"Cu 3d": {"electrons_per_atom": 9.6, "centre_eV": -2.78, "lower_mark_eV": -4.4, "upper_mark_eV": -1.3}, "S 3p": {"electrons_per_atom": 4.4, "centre_eV": -4.52, "lower_mark_eV": -8.1, "upper_mark_eV": -1.0}}, "states_at_the_fermi_level_per_eV_per_atom": 0.42, "mean_states_per_eV_per_atom_in_ranges_from_the_fermi_level": {"−1.5 to 0 eV": 0.62, "−0.3 to 0 eV": 0.46, "0 to 0.3 eV": 0.4, "0 to 1.5 eV": 0.22}, "shares_at_the_fermi_level_percent": {"S 3p": 65, "Cu 3d": 30, "the rest": 5}, "states_at_the_fermi_level_per_eV_per_atom_of_its_element": {"Cu 3d": 0.38, "S 3p": 0.41}}, "ground_state": {"method": "r²SCAN", "program": "our DFT code", "energy_above_hull_meV_per_atom": 7, "magnetic_order": "none"}, "notes_on_the_results": {"notes": ["Within 1.5 eV of the Fermi level the density of states, per eV and atom and averaged over about 0.1 eV, is highest (0.95) at −1.30 eV. It stays above half of that from −1.58 to −0.23 eV. Within 1.5 eV of the Fermi level it is lowest (0.000) at the upper end of that range."]}, "run_times": {"this_property": ["Our DFT code, r²SCAN single point with density of states (6 atoms, 480 k-points, 3,024-point k-mesh for the density of states): 7 s on 16 vCPUs (AMD EPYC)."]}}